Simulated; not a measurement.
{"formula": "La2AlSi3", "space_group": "Imm2", "property": "electric field gradients and quadrupole couplings", "method": {"name": "r²SCAN", "program": "dft", "known_error": "In our tests on 74 crystals, 83 quadrupole couplings of various elements lay typically 10% from the measured ones, and within 25% four times in five, though small ones can be far off."}, "notes": ["The gradients are for atoms at rest. Vzz is the tensor's principal value of largest size. A coupling is the size of eQVzz/h, for the isotope's tabulated quadrupole moment Q (Stone, IAEA, INDC(NDS)-0833, 2021). A site's number counts its element's sites in the structure's order."], "structure": {"cell": {"a": 4.357, "b": 4.364, "c": 14.148}, "sites": [["La", "2a", 0, 0, 0], ["La", "2b", 0, 0.5, 0.2414], ["Al", "2a", 0, 0, 0.4118], ["Si", "2a", 0, 0, 0.5835], ["Si", "2b", 0, 0.5, 0.6605], ["Si", "2b", 0, 0.5, 0.8268]], "relaxed_in": "r²SCAN", "starting_structure": "a calculated one from the Alexandria database"}, "values": {"sites": {"La1": {"Vzz_1e21_V_per_m2": 3.18, "asymmetry": 0.56, "isotope": "139La", "quadrupole_coupling_size_MHz": 15.8, "highest_NQR_line_MHz": 3.28}, "La2": {"Vzz_1e21_V_per_m2": 3.26, "asymmetry": 0.61, "isotope": "139La", "quadrupole_coupling_size_MHz": 16.3, "highest_NQR_line_MHz": 3.35}, "Al": {"Vzz_1e21_V_per_m2": 0.67, "asymmetry": 0.5, "Vzz_axis": "along a", "isotope": "27Al", "quadrupole_coupling_size_MHz": 2.37, "highest_NQR_line_MHz": 0.68}, "Si1": {"Vzz_1e21_V_per_m2": 3.74, "asymmetry": 0.47}, "Si2": {"Vzz_1e21_V_per_m2": -3.39, "asymmetry": 0.69}, "Si3": {"Vzz_1e21_V_per_m2": -2.01, "asymmetry": 0.29}}}, "ground_state": {"method": "r²SCAN", "program": "dft", "energy_above_hull_meV_per_atom": 2, "magnetic_order": "none"}, "notes_on_the_results": {"notes": ["By Löwdin's projections, Al's p orbital along the axis of Vzz holds 0.70 electrons, and the two across it 0.78 each on average. These counts move charge from anions to cations, so they compare only between sites with like neighbours, and to about 0.03 electron. In our tests an imbalance of under 0.2 electron followed the gradient poorly.", "At La1, La2, Si1, Si2 and Si3, a coarser mesh of k-points may change the gradient by up to a quarter, or by 0.04 × 10²¹ V/m² where it is small."]}, "run_times": {"this_property": ["r²SCAN single point with electric field gradients, 2 runs (6 atoms): 13 s (1,536 k-points) and 17 s (3,087 k-points) on 16 vCPUs (AMD EPYC).", "r²SCAN single point (6 atoms, 720 k-points): 29 s on 4 vCPUs (AMD EPYC).", "Together these used 9.9 vCPU-minutes."]}}